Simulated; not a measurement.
{"formula": "KScSn2Br8", "space_group": "P2/m", "property": "relaxed structure and formation energy", "method": {"name": "r²SCAN+rVV10", "program": "dft"}, "notes": ["A learned potential took the relaxation's first steps, and DFT finished it. No distortion of lower symmetry was looked for, except any that an order of spins or orbitals brings, so the crystal may be unstable against one.", "The values with spin–orbit coupling rest on a further run, with no atom moved. All the others leave it out.", "The hull is built from a list of measured and predicted phases of these elements, in the same method. Most of those were relaxed by a learned potential and then loosely by DFT, which in a few left the potential's cell as it was.", "In our tests the cohesive energies of 22 transition metals missed by 0.4 eV per atom on average, and a compound carries its elements' errors in proportion.", "A label such as Br1 counts that element's sites, in the structure's order.", "Our list of phases has no other structure of this formula, so none was compared.", "The gap of a halide in r²SCAN+rVV10 is typically 25 to 35% too narrow, by our tests."], "values": {"formation_energy_eV_per_atom": -1.342, "energy_above_hull_meV_per_atom": 71, "cohesive_energy_eV_per_atom": 3.34, "band_gap_eV": 2.27, "gap_is_direct": false, "least_direct_gap_eV": 2.34, "density_g_per_cm3": 3.97, "volume_Å3_per_atom": 33.47, "magnetic_order": "none", "formation_energy_with_spin_orbit_eV_per_atom": -1.334, "band_gap_with_spin_orbit_eV": 2.24, "least_direct_gap_with_spin_orbit_eV": 2.31, "dimensions_of_bonding": 3, "is_polar": false, "nearest_neighbours_Å": {"Sc–Br": 2.66, "Sn–Br": 2.87, "K–Br": 3.13}, "neighbours": {"K": "6 Br (4 at 3.13 and 2 at 3.17 Å) [KBr₆ octahedron, angles 74 to 106°]", "Sc": "6 Br (4 at 2.66 and 2 at 2.67 Å) [ScBr₆ octahedron]", "Sn": "6 Br (2 at 2.87, 2 at 2.97 and 2 at 3.14 Å) [SnBr₆ octahedron, angles 79 to 96°]", "Br1": "2 Sn at 2.87 Å (101° apart) and 1 K at 3.17 Å", "Br2": "1 Sc at 2.67 Å and 2 Sn at 3.14 Å", "Br3": "1 Sc at 2.66 Å, 1 Sn at 2.97 Å and 1 K at 3.13 Å"}, "lowest_mixture_of_other_formulas": [{"formula": "KSn2Br5", "space_group": "I4/mcm", "share_of_atoms": 0.667, "formation_energy_eV_per_atom": -1.143, "structure_is_from": "the Materials Project"}, {"formula": "ScBr3", "space_group": "R-3", "share_of_atoms": 0.333, "formation_energy_eV_per_atom": -1.954, "structure_is_by_analogy": true}], "energy_above_that_mixture_meV_per_atom": 71}, "structure": {"cell": {"a": 6.582, "b": 8.723, "c": 6.998, "beta": 91.5}, "sites": [["K", "1a", 0, 0, 0], ["Sc", "1b", 0, 0.5, 0], ["Sn", "2l", 0.5, 0.2546, 0.5], ["Br", "2m", 0.2635, 0, 0.628], ["Br", "2n", 0.2145, 0.5, 0.6818], ["Br", "4o", 0.2467, 0.2859, 0.144]], "relaxed_in": "r²SCAN+rVV10", "before_relaxation": {"source": "a calculated one from the Alexandria database", "space_group": "P2/m", "cell": {"a": 6.718, "b": 8.951, "c": 7.102, "beta": 91.64}, "sites": [["K", "1a", 0, 0, 0], ["Sc", "1b", 0, 0.5, 0], ["Sn", "2l", 0.5, 0.2543, 0.5], ["Br", "2m", 0.2735, 0, 0.6324], ["Br", "2n", 0.2261, 0.5, 0.6897], ["Br", "4o", 0.2357, 0.2888, 0.1517]]}}, "notes_on_the_results": {"notes": ["Through its 6 Br, Sc shares corners with 8 Sn. Through its 6 Br, Sn shares edges with 2 Sn, and corners with 4 Sc. That count leaves out K.", "The formation energy is relative to bcc K, hcp Sc (ferromagnetic in r²SCAN+rVV10, unlike the real metal; the moments lower that metal by about 40 meV per Sc atom), grey Sn and solid Br₂.", "No moments survive from a start with parallel spins.", "The band gap is indirect, from the zone-boundary point k = (0.5, 0, 0) to the zone-boundary point k = (0.5, 0.5, −0.5). The least direct gap lies at a point near k = (0.5, 0.25, 0). Here k is in the reciprocal axes of the conventional cell."], "on_the_method": {"known_error": "On compounds with a large volume per atom in our tests, it missed measured formation enthalpies by 0.06 eV per atom and volumes by 1.7% on average. Its competing phases and elements may have used any of our builds. Put on one zero, their energies agreed within 0.13 meV per atom in nine of ten, but about one magnetic run in fifty ended in another state."}}, "run_times": {"relaxation_and_ground_state": ["The learned potential PET-MAD, first guess at the structure, which DFT may not use (12 atoms): 17 s on 4 vCPUs (Intel Xeon).", "r²SCAN+rVV10 single point, 2 runs (12 atoms): 12 s (16 k-points) and 27 s (24 k-points, spin-polarised) on 4 vCPUs (Intel Xeon).", "r²SCAN+rVV10 single point (12 atoms, 96 k-points): 4 s on 16 vCPUs (AMD EPYC).", "r²SCAN+rVV10 relaxation (12 atoms, 24 k-points, 6 steps): 5 s on 16 vCPUs (AMD EPYC).", "r²SCAN+rVV10 single point with band energies, 2 runs (12 atoms, 24 k-points): 9 s (bands at 37 k-points) and 14 s (bands at 69 k-points) on 16 vCPUs (Intel Xeon).", "r²SCAN+rVV10+SOC single point with band energies (12 atoms, 16 k-points, bands at 13 k-points): 5 s on 16 vCPUs (AMD EPYC).", "Together these used 14 vCPU-minutes."]}}